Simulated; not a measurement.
{"formula": "Ba3Ca2Mg7", "space_group": "R-3m", "property": "Bader charges", "method": {"name": "r²SCAN, with Bader's analysis of the density", "program": "our DFT code", "known_error": "In our tests on over 100 crystals, our DFT code's and VASP's mean charges of an element differed by 0.01 e in the median, and by about 0.3 e at most, in perchlorates, where our DFT code's match a calculation with all the electrons."}, "notes": ["Sites are numbered by element in the order of the structure's list, and are given only where an element's atoms differ by 0.05 e or more.", "A Bader charge is not an oxidation state: in a salt it's usually smaller, and in an alloy it also counts how the atoms share the space.", "Our own script averages the atoms' charges, and gives any maximum of the density on a bond between two like atoms of a non-metal or metalloid to those atoms.", "Electrons between the atoms, as in an electride, count as an atom's unless the density has a maximum there."], "structure": {"cell": {"a": 6.753, "c": 32.183}, "sites": [["Ba", "3a", 0, 0, 0], ["Ba", "6c", 0, 0, 0.1391], ["Ca", "6c", 0, 0, 0.3323], ["Mg", "3b", 0, 0, 0.5], ["Mg", "18h", 0.1658, 0.8342, 0.42]], "relaxed_in": "r²SCAN", "starting_structure": "a calculated one from the Alexandria database"}, "values": {"mean_charges_e": {"Ba": 0.99, "Ca": 1.06, "Mg": -0.73}, "charges_of_unlike_sites_e": {"Mg1": -0.28, "Mg2": -0.8}, "mean_basin_volumes_Å3": {"Ba": 35.7, "Ca": 20.5, "Mg": 39.4}}, "ground_state": {"method": "r²SCAN", "program": "our DFT code", "energy_above_hull_meV_per_atom": 53, "magnetic_order": "none"}, "run_times": {"this_property": ["Our DFT code, r²SCAN single point with Bader charges (12 atoms, 256 k-points): 24 s on 4 vCPUs (AMD EPYC)."]}}